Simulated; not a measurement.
{"formula": "ScHfSi4", "space_group": "Amm2", "property": "Bader charges", "method": {"name": "r²SCAN, with Bader's analysis of the density", "program": "our DFT code", "known_error": "In our tests on over 100 crystals, our DFT code's and VASP's mean charges of an element differed by 0.01 e in the median, and by about 0.3 e at most, in perchlorates, where our DFT code's match a calculation with all the electrons."}, "notes": ["Sites are numbered by element in the order of the structure's list, and are given only where an element's atoms differ by 0.05 e or more.", "A Bader charge is not an oxidation state: in a salt it's usually smaller, and in an alloy it also counts how the atoms share the space.", "Our own script averages the atoms' charges, and gives any maximum of the density on a bond between two like atoms of a non-metal or metalloid to those atoms.", "Electrons between the atoms, as in an electride, count as an atom's unless the density has a maximum there.", "The values leave out spin–orbit coupling."], "values": {"mean_charges_e": {"Sc": 1.46, "Hf": 1.48, "Si": -0.74}, "charges_of_unlike_sites_e": {"Si1": -0.58, "Si2": -0.91, "Si3": -0.89, "Si4": -0.56}, "mean_basin_volumes_Å3": {"Sc": 10.5, "Hf": 13.6, "Si": 18.7}}, "structure": {"cell": {"a": 3.647, "b": 3.69, "c": 14.686}, "sites": [["Sc", "2a", 0, 0, 0], ["Hf", "2b", 0.5, 0, 0.2089], ["Si", "2a", 0, 0, 0.3534], ["Si", "2a", 0, 0, 0.6556], ["Si", "2b", 0.5, 0, 0.5527], ["Si", "2b", 0.5, 0, 0.8528]], "relaxed_in": "r²SCAN", "starting_structure": "a calculated one from the Open Quantum Materials Database"}, "ground_state": {"method": "r²SCAN", "program": "our DFT code", "energy_above_hull_meV_per_atom": 22, "magnetic_order": "none"}, "run_times": {"this_property": ["Our DFT code, r²SCAN single point with Bader charges (6 atoms, 896 k-points): 28 s on 4 vCPUs (AMD EPYC)."]}}